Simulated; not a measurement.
{"formula": "Ag2PdPt3S8", "space_group": "P2/m", "property": "spin–orbit splittings at the band edges", "method": {"name": "r²SCAN with spin–orbit coupling", "program": "dft", "known_error": "In our tests on 11 semiconductors with no atom heavier than tellurium, r²SCAN's split-off energies were typically 5% under the measured ones (in Carrier and Wei, arXiv:cond-mat/0403409), while its gaps are usually too narrow, and its spin splittings have had only one test against measurement (Sakano et al., arXiv:1205.3005)."}, "notes": ["The bands, and so the gap, were made self-consistent with spin–orbit coupling, with no atom moved.", "The crystal has an inversion, which with time reversal keeps every level twofold, so no band's spins are split.", "Coordinates of k are in the reciprocal axes of the conventional cell.", "The remaining notes are on the crystal's structure and ground state.", "r²SCAN puts Cu's and Ag's filled d levels too high, so such a compound's gap is typically 0.6 to 1.1 eV too narrow, and can close."], "structure": {"cell": {"a": 6.282, "b": 7.164, "c": 6.8, "beta": 117.36}, "sites": [["Ag", "2m", 0.2218, 0, 0.4051], ["Pd", "1b", 0, 0.5, 0], ["Pt", "1h", 0.5, 0.5, 0.5], ["Pt", "2j", 0.5, 0.2548, 0], ["S", "2m", 0.2536, 0, 0.7861], ["S", "2n", 0.2315, 0.5, 0.7943], ["S", "4o", 0.3005, 0.2793, 0.2251]], "relaxed_in": "r²SCAN", "starting_structure": "a calculated one, made by putting other elements into a structure from the Materials Project or the Crystallography Open Database and relaxing it with the learned potential PET-OMat"}, "values": {"r²SCAN_gap_without_the_coupling_eV": 0.21, "r²SCAN_gap_with_the_coupling_eV": 0.22, "valence_top_at": "zone-boundary point k = (0, 0.5, 0)", "conduction_bottom_at": "near k = (0.32, 0.5, 0.23)", "valence_spin_splitting_meV": 0, "valence_spin_splitting_coefficient_α_eV_Å": 0, "conduction_spin_splitting_meV": 0, "conduction_spin_splitting_coefficient_α_eV_Å": 0}, "ground_state": {"method": "r²SCAN", "program": "dft", "energy_above_hull_meV_per_atom": 19, "magnetic_order": "none"}, "notes_on_the_results": {"notes": ["Without the coupling, neither edge is a threefold level that lies clear of the other bands, so no split-off energy is given."]}, "run_times": {"this_property": ["r²SCAN+SOC single point with band energies (14 atoms, 60 k-points, with a search for the band edges over many further k-points): 26 s on 16 vCPUs (AMD EPYC)."]}}